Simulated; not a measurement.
{"formula": "LaNi2Al", "space_group": "Pmmn", "property": "relaxed structure and formation energy", "method": {"name": "r²SCAN", "program": "dft", "known_error": "On alloys and other crystals with few anions or none in our tests, it missed measured formation enthalpies by 0.05 eV per atom and volumes by 1.5% on average. Its competing phases and elements may have used any of our builds. Put on one zero, their energies agreed within 0.13 meV per atom in nine of ten, but about one magnetic run in fifty ended in another state."}, "notes": ["A learned potential took the relaxation's first steps, and DFT finished it. No distortion of lower symmetry was looked for, except any that an order of spins or orbitals brings, so the crystal may be unstable against one.", "The hull is built from a list of measured and predicted phases of these elements, in the same method. Most of those were relaxed by a learned potential and then loosely by DFT, which in a few left the potential's cell as it was.", "In our tests the cohesive energies of 22 transition metals missed by 0.4 eV per atom on average, and a compound carries its elements' errors in proportion.", "The states at the Fermi level are averaged over about 0.1 eV.", "The formation energy is relative to double hcp La, ferromagnetic fcc Ni and fcc Al."], "values": {"formation_energy_eV_per_atom": -0.494, "energy_above_hull_meV_per_atom": 7, "cohesive_energy_eV_per_atom": 4.7, "band_gap_eV": 0.0, "states_at_fermi_level_per_eV_per_atom": 0.49, "unenhanced_sommerfeld_coefficient_mJ_per_K2_per_mol_of_atoms": 1.15, "density_g_per_cm3": 6.36, "volume_Å3_per_atom": 18.5, "magnetic_order": "none", "dimensions_of_bonding": 3, "is_polar": false, "nearest_neighbours_Å": {"Ni–Al": 2.43, "La–Ni": 2.82}, "neighbours": {"La": "8 Ni (2 at 2.82, 2 at 3.05 and 4 at 3.20 Å) and 6 Al (2 at 3.31, 2 at 3.48 and 2 at 3.52 Å)", "Ni": "3 Al (1 at 2.43 and 2 at 2.45 Å), 3 Ni (1 at 2.49 and 2 at 2.60 Å) and 4 La (1 at 2.82, 1 at 3.05 and 2 at 3.20 Å)", "Al": "6 Ni (2 at 2.43 and 4 at 2.45 Å) and 6 La (2 at 3.31, 2 at 3.48 and 2 at 3.52 Å) [distorted icosahedron]"}, "lowest_mixture_of_other_formulas": [{"formula": "La3Ni4Al2", "space_group": "C2/m", "share_of_atoms": 0.643, "formation_energy_eV_per_atom": -0.452, "structure_is_by_analogy": true}, {"formula": "LaNi4Al", "space_group": "Cmmm", "share_of_atoms": 0.214, "formation_energy_eV_per_atom": -0.419, "structure_is_from": "the Materials Project"}, {"formula": "NiAl", "space_group": "Pm-3m", "share_of_atoms": 0.143, "formation_energy_eV_per_atom": -0.676, "structure_is_from": "the Materials Project"}], "energy_above_that_mixture_meV_per_atom": -17}, "structure": {"origin_choice": 2, "cell": {"a": 4.218, "b": 6.596, "c": 5.32}, "sites": [["La", "2a", 0.25, 0.25, 0.1444], ["Ni", "4e", 0.25, 0.061, 0.6208], ["Al", "2b", 0.25, 0.75, 0.3748]], "relaxed_in": "r²SCAN", "before_relaxation": {"source": "a calculated one from the Alexandria database", "space_group": "Pmmn", "origin_choice": 2, "cell": {"a": 4.226, "b": 6.62, "c": 5.344}, "sites": [["La", "2a", 0.25, 0.25, 0.146], ["Ni", "4e", 0.25, 0.0589, 0.6256], ["Al", "2b", 0.25, 0.75, 0.3692]]}}, "notes_on_the_results": {"notes": ["The crystal lies 7 meV per atom above another structure of this formula, one from Alexandria in space group R-3m. That structure has a formation energy of −0.500 eV per atom and 18.4 Å³ per atom, and is listed with 4 atoms in its primitive cell. On its own mesh of k-points, that structure's gap is zero in r²SCAN.", "No lower state came from starting with parallel spins."]}, "run_times": {"relaxation_and_ground_state": ["The learned potential PET-OMat, first guess at the structure, which DFT may not use (8 atoms): 8 s on 4 vCPUs (Intel Xeon).", "r²SCAN single point, 5 runs (8 atoms): from 14 s (72 k-points, spin-polarised) to 21 s (240 k-points, spin-polarised, light settings) on 4 vCPUs, summing to 89 s.", "r²SCAN relaxation (8 atoms, 240 k-points, 6 steps): 11 s on 16 vCPUs (Intel Xeon).", "r²SCAN single point with band energies (8 atoms, 300 k-points, bands at 270 k-points): 9 s on 16 vCPUs (AMD EPYC).", "Together these used 12 vCPU-minutes."]}}